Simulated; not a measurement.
{"formula": "C20H18Cr", "space_group": "P2_1/c", "property": "magnetic ground state among collinear orders", "method": {"name": "r²SCAN+rVV10", "program": "dft", "known_error": "On insulators without a U in our tests, it told rightly whether a magnet has a net moment or is an antiferromagnet in 124 of 135, missed measured ordered moments by 0.4 μB on average, and gave an order to 9 of 22 that really have none. Its competing phases and elements may have used any of our builds. Put on one zero, their energies agreed within 0.13 meV per atom in nine of ten, but about one magnetic run in fifty ended in another state."}, "notes": ["The moments are spins alone, and a site's is that within a sphere whose radius is about 0.4 of its atom's shortest bond.", "Without a U, the gap in r²SCAN+rVV10 of a compound with moments on an open d shell can be several times too narrow."], "caution": "Some of these results are doubtful; see the notes after them.", "values": {"magnetic_order": "antiferromagnetic", "kind_of_order_is_decided_in_this_method": true, "net_moment_μB_per_formula_unit": 0.0, "site_moments_μB": {"Cr": [3.1, -3.1]}, "list_of_orders": [{"order": "the ground state's order (spins opposed in all of the Cr–Cr pairs at 6.92 Å and none at 8.59 Å)", "energy_meV_per_magnetic_atom": -0.7}, {"order": "spins opposed in all of the Cr–Cr pairs at 6.92 Å and all at 8.59 Å", "energy_meV_per_magnetic_atom": -0.5}, {"order": "spins opposed in half of the Cr–Cr pairs at 6.92 Å and none at 8.59 Å", "energy_meV_per_magnetic_atom": -0.3}, {"order": "spins opposed in half of the Cr–Cr pairs at 6.92 Å and all at 8.59 Å", "energy_meV_per_magnetic_atom": -0.3}, {"order": "parallel spins", "energy_meV_per_magnetic_atom": 0}]}, "structure": {"cell": {"a": 8.591, "b": 7.642, "c": 11.533, "beta": 99.44}, "sites": [["Cr", "2a", 0, 0, 0], ["C", "4e", 0.0438, 0.2139, 0.4907], ["C", "4e", 0.0527, 0.6445, 0.6844], ["C", "4e", 0.095, 0.7371, 0.097], ["C", "4e", 0.1112, 0.0989, 0.8506], ["C", "4e", 0.1683, 0.5886, 0.7776], ["C", "4e", 0.1714, 0.1956, 0.9534], ["C", "4e", 0.2508, 0.675, 0.1073], ["C", "4e", 0.3202, 0.6537, 0.7859], ["C", "4e", 0.3371, 0.1944, 0.0174], ["C", "4e", 0.3612, 0.7287, 0.2022], ["H", "4e", 0.0534, 0.1329, 0.5683], ["H", "4e", 0.1386, 0.4954, 0.8413], ["H", "4e", 0.179, 0.0128, 0.8033], ["H", "4e", 0.2833, 0.5865, 0.0418], ["H", "4e", 0.3421, 0.2453, 0.1063], ["H", "4e", 0.3872, 0.0627, 0.0237], ["H", "4e", 0.4096, 0.6135, 0.8585], ["H", "4e", 0.4133, 0.2246, 0.472], ["H", "4e", 0.4809, 0.6787, 0.2126]], "relaxed_in": "r²SCAN+rVV10", "starting_structure": "a measured one from the Crystallography Open Database"}, "ground_state": {"method": "r²SCAN+rVV10", "program": "dft", "energy_above_hull_meV_per_atom": 157}, "notes_on_the_results": {"notes": ["By their coarse meshes of k-points, the list's energies can be several meV off.", "The lowest orders that were compared lie within 1 meV per magnetic atom of each other, so in this method the crystal would order only below about 10 K, if at all, unless other pairs of spins couple more strongly.", "Its volume ends 5% smaller than in the measured structure from which it began. The calculation leaves out thermal and zero-point expansion.", "Spins are opposed in all of the Cr–Cr pairs at 6.92 Å and in none at 7.64 Å. The spins form alternating (001) layers, 5.7 Å apart. With its spins parallel, the net moment is 4.00 μB per formula unit, which counts the spin outside the spheres too.", "This is the lowest state found from six collinear starts. The list's distances and energies, per Cr, are from rougher runs with fewer k-points, on the structure relaxed from parallel spins. With the full k-points, and relaxed only where that promised a gain, this state lies 0.5 meV per Cr below parallel spins. Relaxing this order promised next to no gain, so its structure is the one to which the parallel start relaxed. The list leaves out further states, from −0.2 up."]}}